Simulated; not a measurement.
{"what": "The passage of one Sc atom through monolayer 1H-MoTe₂ with O in place of one Te of the upper face.", "series": ["Metals through monolayer 1H-MoTe₂ with O in place of one Te of the upper face (the metal changes)", "Sc through openings in monolayer 1H-MoTe₂ (the opening changes)", "Sc through sheets with O in place of one chalcogen of the upper face (the sheet changes)"], "method": "Plane-wave PAW DFT in our DFT code, with a smooth cutoff about 540 eV, Gaussian smearing of 0.01 eV, a dipole correction and a search for lower electronic states at each minimum and top. Structures, and every value that names no other method, are from r²SCAN+rVV10 on Γ alone, at its own lattice constant. The values of HSE06+rVV10, rev-vdW-DF2, RPBE are single points at those structures, and not their own minima or saddles. HSE06's rVV10 has our DFT code's own fitted damping. RPBE has no dispersion. Each value under energies includes the change that r²SCAN+rVV10 gave on a Γ-centred 3×3 k-mesh. The periodic cell is neutral, with one guest, and the sheet free-standing, with no substrate, metal film or field. Energies are static, with no zero-point or thermal terms, and with collinear spin and no spin–orbit coupling.", "search": "The learned potential PET-MAD-S 1.6 proposed the structures: it dropped the atom on up to ten spots of each face (or of one, where they're alike) and put it at 16 random places in the sheet, all within 2.6 Å of the defect's middle, and relaxed 14 ways through, of which 1 had its minima relaxed in DFT. The minima and tops given here were then relaxed in r²SCAN+rVV10, with every atom free and the cell fixed, the tops by a climbing elastic band. The atom was also dropped into the widest channel in r²SCAN+rVV10 itself. The path is the lowest over all those hops, which may be joined through copies by symmetry. Hops that looked far lower than the highest weren't climbed. No search was made for a path on which one of the sheet's atoms goes on in the guest's place, so a lower route may exist.", "lab_check": "The barriers are unchecked, as we found no measured one for a metal's passage through a known opening. Against related measurements, mostly on supported sheets or bulk crystals, r²SCAN+rVV10 missed two of our marks. Taking a top under the free atom's energy plus 0.3 eV as passable, it gave 4 of 5 reported outcomes (3 of them inferred with DFT's help), but not the only one that was blocked, Au at bilayer silica. For K on graphene it gave a binding 46% (0.46 eV) stronger, and a height just over 7% lower, than those on graphite, against marks of 25% and 7%. It met our marks on 6 bond lengths in graphene's holes (1.2% off on average; 4 are EXAFS fits of N-doped carbon powders) and on adatoms' sites and magnetism (5 of 6 right, but not Co's site).", "known_errors": "The search can miss a lower path or minimum. A second one, with other random starts and twice the effort, moved 5 of 58 random cases' barriers by over 0.1 eV: one down by 0.4 eV (53%), and four up by 8 to 14%. Another learned potential led DFT to a barrier over 0.1 eV lower in 2 of 27 (by 4 to 5%), and to such a deeper minimum in 1 of 28 (by 7% of its binding). Cells about twice as large moved 10 barriers by 0.05 eV on average (1.5% of their mean, but 45% of the smallest), and their binding energies by up to 7%, though the cases that depend most on the k-mesh weren't among them. In 4 cases VASP, on the same structures, differed by up to 0.02 eV in the barrier (at most 8%) and up to 0.13 eV in the binding energy (29% of that one).", "definitions": "A minimum counts if the guest has pulled none of the sheet's atoms from its place and lies within 3.4 Å of the defect's axis, or else only where no other was found. A landing is the lowest such one that an atom dropped from that side relaxed into, which can lie within the sheet, or at which the proposed paths stopped at over 2.3 Å from the middle on that side, if the way from there has the same top. A barrier is the path's top over that landing, so it leaves out the energy to get away again afterwards. The binding energy is the free atom's and the empty sheet's, less that of the deepest minimum that counts, which needn't lie on the path. A height is over the sheet's middle plane, as that lies about the atom. The solid metal is hcp Sc.", "empty_sheet": {"cell": "Mo21O1Te41", "unstrained_lattice_constant_A": 3.54, "faces_are_alike": false, "widest_straight_channel_radius_to_the_nuclei_A": 1.92, "cell_moment_muB": {"r²SCAN+rVV10": 0.0, "HSE06+rVV10": 0.0, "rev-vdW-DF2": 0.0, "RPBE": 0.0}, "highest_filled_and_lowest_empty_level_from_the_upper_vacuum_eV": {"r²SCAN+rVV10": [-5.13, -4.0], "HSE06+rVV10": [-5.37, -3.89]}, "about": "This is the lowest form that was found from starts near the plain cut. One whose atoms have hopped to other sites could be lower.", "largest_move_as_the_opening_relaxed_A": 0.35}, "free_atom_moment_muB": {"r²SCAN+rVV10": 1.0, "HSE06+rVV10": 1.0, "rev-vdW-DF2": 1.0, "RPBE": 1.0}, "outcome": "A trap lies on the path, out of which the atom has to climb about 3.4 eV in r²SCAN+rVV10, more than the barrier from above. On the way from below the atom meets a trap, out of which it has to climb about 1.3 eV in r²SCAN+rVV10, more than the barrier from that side. The highest hop stays outside the sheet, on one face, so the crossing itself is easier than the barrier. In its deepest minimum the guest has taken the site of one Mo, which it has pushed 2.1 Å away. That minimum still counts, as that atom keeps at least half of its bonds.", "energies": {"barrier_from_above_eV": {"r²SCAN+rVV10": 2.13, "HSE06+rVV10": 2.46, "rev-vdW-DF2": 1.98, "RPBE": 1.66}, "barrier_from_below_eV": {"r²SCAN+rVV10": 0.41, "HSE06+rVV10": 0.59, "rev-vdW-DF2": 0.26, "RPBE": 0.22}, "binding_energy_eV": {"r²SCAN+rVV10": 4.8, "HSE06+rVV10": 5.2, "rev-vdW-DF2": 4.49, "RPBE": 3.74}, "top_over_the_free_atom_eV": {"r²SCAN+rVV10": -1.53, "HSE06+rVV10": -1.36, "rev-vdW-DF2": -1.39, "RPBE": -0.91}, "top_over_the_deepest_minimum_eV": {"r²SCAN+rVV10": 3.28, "HSE06+rVV10": 3.84, "rev-vdW-DF2": 3.1, "RPBE": 2.83}, "deepest_minimum_over_the_solid_metal_eV": {"r²SCAN+rVV10": -0.61}, "top_over_the_solid_metal_eV": {"r²SCAN+rVV10": 2.67}, "deepest_minimum_over_an_adatom_on_the_perfect_sheet_eV": {"r²SCAN+rVV10": -2.95, "HSE06+rVV10": -3.62, "rev-vdW-DF2": -2.78, "RPBE": -2.55}, "top_over_an_adatom_on_the_perfect_sheet_eV": {"r²SCAN+rVV10": 0.33, "HSE06+rVV10": 0.22, "rev-vdW-DF2": 0.33, "RPBE": 0.28}}, "agreement": {"barrier_from_above": "The 4 functionals span 0.80 eV (38% of r²SCAN+rVV10's value), and agree on the sign.", "binding_energy": "The 4 functionals span 1.46 eV (30% of r²SCAN+rVV10's value), and agree on the sign.", "top_over_the_free_atom": "The 4 functionals span 0.62 eV (41% of r²SCAN+rVV10's value), and agree on the sign."}, "landing_from_above": {"height_A": 2.52, "nearest_neighbours_A": {"O": [1.93], "Mo": [2.72, 3.1], "Te": [2.77, 2.88, 3.23]}, "guest_hirshfeld_moment_muB": 0.14, "guest_bader_charge_e": 1.56, "largest_move_of_a_sheet_atom_A": 0.27, "cell_moment_muB": {"r²SCAN+rVV10": 1.0, "HSE06+rVV10": 1.0, "rev-vdW-DF2": 1.0, "RPBE": 1.0}, "highest_filled_and_lowest_empty_level_from_the_upper_vacuum_eV": {"r²SCAN+rVV10": [-4.05, -3.59], "HSE06+rVV10": [-4.45, -3.49]}}, "landing_from_below": {"height_A": -3.58, "nearest_neighbours_A": {"Te": [2.78, 2.79, 2.82]}, "guest_hirshfeld_moment_muB": 1.2, "guest_bader_charge_e": 1.15, "largest_move_of_a_sheet_atom_A": 0.18, "cell_moment_muB": {"r²SCAN+rVV10": 1.0, "HSE06+rVV10": 3.0, "rev-vdW-DF2": 3.0, "RPBE": 1.0}, "highest_filled_and_lowest_empty_level_from_the_upper_vacuum_eV": {"r²SCAN+rVV10": [-4.36, -4.05], "HSE06+rVV10": [-4.49, -3.9]}}, "deepest_minimum": {"height_A": 0.18, "nearest_neighbours_A": {"O": [1.93], "Mo": [2.65, 2.96, 2.97], "Te": [2.76, 3.15, 3.15, 3.17, 3.18]}, "guest_hirshfeld_moment_muB": 0.12, "guest_bader_charge_e": 1.6, "sheet_bonds_opened": ["Mo–O from 2.06 to 4.47 Å", "Mo–Te from 2.74 to 4.75 Å"], "sheet_bonds_made": ["Mo–Mo from 3.70 to 2.54 Å", "Mo–Mo from 3.70 to 2.54 Å", "Mo–Te from 4.71 to 2.78 Å", "Mo–Te from 4.63 to 2.78 Å"], "largest_move_of_a_sheet_atom_A": 2.11, "cell_moment_muB": {"r²SCAN+rVV10": 1.0, "HSE06+rVV10": 1.0, "rev-vdW-DF2": 1.0, "RPBE": 1.0}, "highest_filled_and_lowest_empty_level_from_the_upper_vacuum_eV": {"r²SCAN+rVV10": [-4.9, -4.26], "HSE06+rVV10": [-5.17, -4.14]}}, "top_of_the_path": {"height_A": -2.75, "nearest_neighbours_A": {"Te": [2.57, 2.72, 2.74], "Mo": [2.86]}, "guest_hirshfeld_moment_muB": 0.01, "guest_bader_charge_e": 1.43, "sheet_bonds_opened": ["Mo–Te from 2.74 to 4.05 Å", "Mo–Te from 2.74 to 3.27 Å"], "largest_move_of_a_sheet_atom_A": 1.28, "cell_moment_muB": {"r²SCAN+rVV10": 1.0, "HSE06+rVV10": 1.0, "rev-vdW-DF2": 1.0, "RPBE": 1.0}, "highest_filled_and_lowest_empty_level_from_the_upper_vacuum_eV": {"r²SCAN+rVV10": [-4.39, -4.06], "HSE06+rVV10": [-4.76, -3.95]}, "energy_of_bending_the_sheet_alone_eV": 2.91}, "path": {"about": "From above to below, in r²SCAN+rVV10, without the finer mesh. Energies count from the landing from above, and the images' include the smearing's entropy.", "steps": [{"minimum_eV": 0.0, "height_A": 2.52, "nearest_neighbours_A": {"O": [1.93], "Mo": [2.72, 3.1], "Te": [2.77, 2.88, 3.23]}}, {"hop": "climbed", "top_eV": 0.14, "images_height_A": [2.52, 2.52, 2.55, 2.62, 2.67], "images_eV": [0.0, 0.01, 0.04, 0.14, 0.13], "images_cell_moment_muB": [1.0, 1.0, 1.0, 1.0, 3.0]}, {"minimum_eV": 0.13, "height_A": 2.67, "nearest_neighbours_A": {"O": [1.93], "Te": [2.89, 2.89], "Mo": [3.02, 3.04]}}, {"hop": "not climbed, as it looked far lower than the highest"}, {"minimum_eV": -0.52, "height_A": 1.98, "nearest_neighbours_A": {"O": [1.86], "Mo": [2.68, 3.19, 3.44], "Te": [2.84, 3.01, 3.13]}}, {"hop": "not climbed, as it looked far lower than the highest"}, {"minimum_eV": -1.14, "height_A": 0.18, "nearest_neighbours_A": {"O": [1.93], "Mo": [2.65, 2.96, 2.97], "Te": [2.76, 3.15, 3.15, 3.17, 3.18]}}, {"hop": "climbed", "top_eV": 1.46, "images_height_A": [0.18, -0.33, -1.0, -1.31, -1.61, -2.51, -1.7, -2.51, -2.82], "images_eV": [-1.14, -0.61, 0.57, 1.46, 1.46, 0.92, 1.13, 1.02, 0.47], "images_cell_moment_muB": [1.0, 1.0, 1.0, 1.0, 1.0, 1.0, 1.0, 1.0, 1.0], "its_dips_relaxed": [{"minimum_eV": 0.47, "height_A": -2.82, "nearest_neighbours_A": {"O": [1.99], "Te": [2.57, 2.95, 2.95], "Mo": [3.23, 3.23]}}]}, {"minimum_eV": 0.47, "height_A": -2.82, "nearest_neighbours_A": {"O": [1.98], "Te": [2.57, 2.94, 2.95], "Mo": [3.23, 3.23]}}, {"hop": "climbed", "top_eV": 1.26, "images_height_A": [-2.82, -2.57, -1.55, -1.89, -2.45], "images_eV": [0.47, 0.84, 1.11, 1.26, 0.86], "images_cell_moment_muB": [1.0, 1.0, 1.0, 3.0, 1.0]}, {"minimum_eV": 0.86, "height_A": -2.45, "nearest_neighbours_A": {"Te": [2.58], "Mo": [2.96, 3.05, 3.07]}}, {"hop": "climbed", "top_eV": 2.23, "images_height_A": [-2.45, -2.5, -2.6, -2.67, -2.75, -2.92, -3.18, -3.58], "images_eV": [0.86, 0.92, 1.35, 1.96, 2.23, 2.12, 1.86, 1.77], "images_cell_moment_muB": [1.0, 1.0, 1.0, 1.0, 1.0, 1.0, 1.0, 1.0]}, {"minimum_eV": 1.77, "height_A": -3.58, "nearest_neighbours_A": {"Te": [2.78, 2.79, 2.82]}}], "crosses_this_far_from_the_axis_A": 1.3}, "structures": {"about": "Cartesian positions in Å, from r²SCAN+rVV10, of the guest and of 24 of the sheet's atoms about its way.", "cell": [[15.928, 3.065, 0.0], [-10.619, 12.261, 0.0], [0.0, 0.0, 18.0]], "empty": ["Mo -1.58 0.92 -0.10", "O 0.00 0.00 0.85", "Te 0.00 0.00 -2.14", "Mo -3.54 4.06 0.02", "Te -1.72 2.95 1.76", "Te -1.78 3.04 -1.80", "Mo 3.52 -2.03 -0.02", "Mo 1.58 0.91 -0.10", "Te 3.41 0.01 1.76", "Te 3.52 0.02 -1.80", "Mo 0.00 4.06 -0.02", "Te 1.72 2.94 1.76", "Te 1.78 3.03 -1.80", "Mo -3.52 -2.03 -0.02", "Te -1.69 -2.96 1.76", "Te -1.75 -3.06 -1.80", "Mo -5.28 1.04 0.02", "Te -3.40 0.02 1.76", "Te -3.52 0.02 -1.80", "Te -5.29 3.06 1.84", "Te -5.32 3.07 -1.77", "Mo 0.00 -1.82 -0.10", "Te 1.69 -2.96 1.76", "Te 1.74 -3.06 -1.80"], "landing_from_above": ["Sc -0.29 0.95 2.39", "Mo -1.42 0.87 -0.08", "O 0.06 -0.25 0.93", "Te 0.03 -0.09 -2.16", "Mo -3.64 4.25 -0.01", "Te -1.87 3.12 1.72", "Te -1.82 3.06 -1.74", "Mo 3.52 -2.04 -0.05", "Mo 1.56 0.82 -0.10", "Te 3.43 -0.02 1.75", "Te 3.57 0.05 -1.78", "Mo 0.00 4.09 0.01", "Te 1.70 2.94 1.82", "Te 1.79 3.01 -1.75", "Mo -3.46 -2.03 -0.01", "Te -1.68 -3.02 1.75", "Te -1.78 -3.10 -1.86", "Mo -5.39 1.01 0.08", "Te -3.33 0.04 1.77", "Te -3.53 0.10 -1.71", "Te -5.34 3.10 1.83", "Te -5.35 3.05 -1.75", "Mo 0.01 -2.00 -0.16", "Te 1.72 -3.01 1.72", "Te 1.79 -3.11 -1.87"], "landing_from_below": ["Sc -1.98 1.11 -3.70", "Mo -1.44 0.84 -0.16", "O 0.10 -0.05 0.83", "Te 0.13 -0.07 -2.25", "Mo -3.65 4.14 0.02", "Te -1.76 2.93 1.67", "Te -1.82 3.09 -1.73", "Mo 3.53 -2.03 -0.02", "Mo 1.65 0.90 -0.11", "Te 3.44 0.01 1.77", "Te 3.58 0.02 -1.81", "Mo 0.03 4.08 -0.02", "Te 1.71 2.92 1.76", "Te 1.79 3.03 -1.80", "Mo -3.52 -2.08 -0.01", "Te -1.66 -2.95 1.75", "Te -1.75 -3.07 -1.82", "Mo -5.41 1.10 0.03", "Te -3.40 0.06 1.67", "Te -3.60 0.03 -1.72", "Te -5.33 3.09 1.86", "Te -5.37 3.09 -1.79", "Mo 0.03 -1.86 -0.14", "Te 1.70 -2.97 1.75", "Te 1.78 -3.10 -1.81"], "deepest_minimum": ["Sc -1.11 0.65 0.09", "Mo -3.40 1.96 0.06", "O 0.40 -0.23 0.91", "Te 0.20 -0.12 -2.22", "Mo -3.49 4.50 0.04", "Te -1.74 3.19 1.84", "Te -1.75 3.16 -1.75", "Mo 3.57 -2.05 -0.06", "Mo 1.84 0.84 -0.12", "Te 3.53 -0.06 1.78", "Te 3.65 -0.03 -1.89", "Mo 0.09 4.12 0.02", "Te 1.75 2.87 1.75", "Te 1.78 3.00 -1.80", "Mo -3.51 -2.13 0.02", "Te -1.59 -2.98 1.75", "Te -1.69 -3.06 -1.80", "Mo -5.65 0.76 0.05", "Te -3.62 -0.09 1.84", "Te -3.60 -0.06 -1.75", "Te -5.29 3.05 1.78", "Te -5.28 3.04 -1.68", "Mo 0.20 -2.01 -0.12", "Te 1.82 -3.05 1.77", "Te 1.85 -3.16 -1.88"], "top_of_the_path": ["Sc -1.44 0.77 -3.00", "Mo -1.68 0.95 -0.15", "O -0.03 0.02 0.53", "Te 0.84 -0.40 -3.02", "Mo -3.62 4.10 0.05", "Te -1.72 2.98 1.74", "Te -1.83 3.18 -1.75", "Mo 3.56 -2.04 -0.03", "Mo 1.63 0.92 -0.24", "Te 3.38 0.03 1.70", "Te 3.69 0.04 -1.79", "Mo 0.03 4.09 -0.04", "Te 1.69 2.87 1.70", "Te 1.80 3.06 -1.87", "Mo -3.54 -2.08 -0.01", "Te -1.65 -2.93 1.72", "Te -1.76 -3.07 -1.86", "Mo -5.38 1.08 0.08", "Te -3.44 0.00 1.76", "Te -3.71 -0.02 -1.72", "Te -5.31 3.08 1.90", "Te -5.38 3.10 -1.73", "Mo -0.02 -1.85 -0.21", "Te 1.67 -2.93 1.71", "Te 1.79 -3.17 -1.78"]}, "run_times": ["relaxation with r²SCAN+rVV10 in our DFT code (3 atoms): 9 s on 8 vCPUs (AMD EPYC).", "starting structures, relaxed by the learned potential PET-MAD-S 1.6 (63 atoms): 37 s on 4 vCPUs (AMD EPYC).", "r²SCAN+rVV10 relaxations in our DFT code, with searches for lower electronic states, 16 runs (63 to 64 atoms): 151 to 10,078 s each on 16 vCPUs (AMD EPYC, AMD EPYC 9755, Intel Xeon).", "a search for resting places and paths, by the learned potential PET-MAD-S 1.6 (64 atoms): 898 s on 8 vCPUs (Intel Xeon).", "r²SCAN+rVV10 climbing elastic band in our DFT code, with a search for lower electronic states at its top, 4 runs (64 atoms): 2,681 to 9,802 s each on 16 vCPUs (AMD EPYC 9755, Intel Xeon).", "single points in our DFT code, with searches for lower electronic states, by r²SCAN+rVV10, rev-vdW-DF2, RPBE, 6 runs (1 to 64 atoms): 47 to 2,427 s each on 16 vCPUs (AMD EPYC, AMD EPYC 9755, Intel Xeon 6975P-C).", "HSE06+rVV10 single point in our DFT code, started from r²SCAN+rVV10's, with searches for lower electronic states, 4 runs (64 atoms): 99 to 192 s each on one H100.", "single points in our DFT code, with searches for lower electronic states, by r²SCAN+rVV10 (63 atoms): 374 s on 16 vCPUs (AMD EPYC 9755).", "HSE06+rVV10 single point in our DFT code, started from r²SCAN+rVV10's, with searches for lower electronic states, 2 runs (1 to 63 atoms): 16 to 50 s each on one H200.", "r²SCAN+rVV10 relaxation of the solid metal in our DFT code (2 atoms): 23 s on 8 vCPUs (AMD EPYC)."]}